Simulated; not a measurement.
{"formula": "MnP2O7", "space_group": "P-1", "property": "relaxed structure and formation energy", "method": {"name": "r²SCAN+U (U = 1.7 eV on Mn)", "program": "dft", "known_error": "On oxides and halides with a U in our tests, it missed measured formation enthalpies by 0.03 eV per atom and volumes by 1% on average. Its competing phases and elements may have used any of our builds. Put on one zero, their energies agreed within 0.13 meV per atom in nine of ten, but about one magnetic run in fifty ended in another state."}, "notes": ["The hull is built from a list of measured and predicted phases of these elements, in the same method. Most of those were relaxed by a learned potential and then loosely by DFT, which in a few left the potential's cell as it was.", "The energies of the metals with a U, and of O₂, F₂ and Cl₂, each have a shift that is fitted to measured formation enthalpies.", "A label such as P1 counts that element's sites, in the structure's order.", "The formation energy is relative to Mn's fitted energy, black P (measured enthalpies usually start from red P or else from white P, which lies higher) and O₂'s fitted energy.", "In our tests on oxides, the gap in r²SCAN with a U missed measured ones by 0.5 eV on average, and was about as often too wide as too narrow.", "r²SCAN+U can choose the wrong magnetic order, or give one to a crystal that really has none."], "caution": "Some of these results are doubtful; see the notes after them.", "values": {"formation_energy_eV_per_atom": -2.24, "energy_above_hull_meV_per_atom": 9, "band_gap_eV": 2.33, "gap_is_direct": false, "least_direct_gap_eV": 2.4, "density_g_per_cm3": 3.14, "volume_Å3_per_atom": 12.1, "magnetic_order": "ferromagnetic", "kind_of_order_is_decided_in_this_method": false, "net_moment_μB_per_formula_unit": 3.0, "dimensions_of_bonding": 3, "is_polar": false, "nearest_neighbours_Å": {"P–O": 1.51, "Mn–O": 1.87}, "neighbours": {"Mn": "6 O (2 at 1.87, 1 at 1.88 and 3 at 1.89 Å) [MnO₆ octahedron]", "P1 and P2": "4 O at 1.51 to 1.58 Å", "O1, O2, O3, O5, O6 and O7": "1 P at 1.51 to 1.52 Å and 1 Mn at 1.87 to 1.89 Å (P–O–Mn 133 to 145°)", "O4": "2 P at 1.58 Å (150° apart)"}, "lowest_mixture_of_other_formulas": [{"formula": "MnP3O9", "space_group": "Pccn", "share_of_atoms": 0.65, "formation_energy_eV_per_atom": -2.347, "structure_is_from": "the Materials Project"}, {"formula": "MnPO4", "space_group": "P2_1/c", "share_of_atoms": 0.3, "formation_energy_eV_per_atom": -2.34, "structure_is_by_analogy": true}, {"formula": "O2", "share_of_atoms": 0.05}], "energy_above_that_mixture_meV_per_atom": -13}, "structure": {"cell": {"a": 4.83, "b": 6.637, "c": 8.211, "alpha": 66.85, "beta": 89.54, "gamma": 89.42}, "sites": [["Mn", "2i", 0.2455, 0.2243, 0.238], ["P", "2i", 0.2514, 0.1036, 0.6584], ["P", "2i", 0.2664, 0.4424, 0.8239], ["O", "2i", 0.0535, 0.9565, 0.3123], ["O", "2i", 0.0786, 0.6377, 0.7296], ["O", "2i", 0.1527, 0.2823, 1.0002], ["O", "2i", 0.2798, 0.3206, 0.6929], ["O", "2i", 0.35, 0.1753, 0.4688], ["O", "2i", 0.4362, 0.4918, 0.1631], ["O", "2i", 0.4385, 0.9295, 0.7888]], "relaxed_in": "r²SCAN+U (U = 1.7 eV on Mn)", "before_relaxation": {"source": "a calculated one from the Materials Project", "space_group": "P-1", "cell": {"a": 4.889, "b": 6.53, "c": 8.043, "alpha": 68.12, "beta": 88.21, "gamma": 88.29}, "sites": [["Mn", "2i", 0.2404, 0.2112, 0.2318], ["P", "2i", 0.2439, 0.1056, 0.6642], ["P", "2i", 0.2787, 0.457, 0.8136], ["O", "2i", 0.053, 0.9469, 0.2777], ["O", "2i", 0.0887, 0.6538, 0.7319], ["O", "2i", 0.171, 0.2877, 0.9881], ["O", "2i", 0.29, 0.3405, 0.6723], ["O", "2i", 0.307, 0.1386, 0.4725], ["O", "2i", 0.429, 0.4769, 0.1769], ["O", "2i", 0.4401, 0.9417, 0.7935]]}}, "notes_on_the_results": {"notes": ["DFT reaches this structure both by itself and after a learned potential has taken the relaxation's first steps. No distortion of lower symmetry was looked for, except any that an order of spins or orbitals brings, so the crystal may be unstable against one.", "Another state ties with parallel spins, which are shown by convention.", "The lowest orders that were compared lie within 1 meV per magnetic atom of each other, so in this method the crystal would order only below about 10 K, if at all, unless other pairs of spins couple more strongly.", "Through its 6 O, Mn shares corners with 6 P. Through its 4 O, each P shares corners with 3 Mn and 1 P (P–O–P 150°).", "The crystal lies 9 meV per atom above another structure of this formula, one from the Materials Project in space group P-1 too but with its atoms arranged differently. That structure has a formation energy of −2.249 eV per atom and 11.8 Å³ per atom, and is listed with 20 atoms in its primitive cell. On its own mesh of k-points, that structure's gap is 2.1 eV in r²SCAN+U (a full calculation may find another magnetic order, and a gap that differs by about 1 eV).", "Another structure of this formula, one from the Materials Project in space group P2_1, lies 1 meV per atom above the crystal, which counts as a tie, and its volume is about 2% smaller.", "The magnetic order is undecided, since the lowest states are too close to rank with confidence.", "The gap depends on the order: in r²SCAN+U and on the same k-points, another state, with opposed spins and no net moment, has a gap that is 0.09 eV wider.", "Occupations of the d shells' natural orbitals, out of 1 for each spin, with U = 1.7 eV on Mn: Mn, majority 0.99 × 3, 0.45, 0.44 and minority 0.31, 0.30, 0.14, 0.12 × 2.", "The band gap is indirect, from a point near k = (0.33, 0.33, 0.49) to a point near k = (0.36, 0.4, 0.01). Both edges of the gap belong to the majority spin. The least direct gap within one spin lies at a point near k = (0.27, 0.28, 0.08). Here k is in the reciprocal axes of the conventional cell."]}, "run_times": {"relaxation_and_ground_state": ["The learned potential PET-OMat, first guess at the structure, which DFT may not use (20 atoms): 17 s on 4 vCPUs (Intel Xeon).", "r²SCAN+U single point, 21 runs (spin-polarised): from 7 s (20 atoms, 32 k-points, light settings) to 27 s (40 atoms, 80 k-points) on 16 vCPUs (AMD EPYC), summing to 3.6 min.", "r²SCAN+U single point, 4 runs (20 atoms, 24 k-points, light settings): from 8 s to 17 s (spin-polarised) on 4 vCPUs (AMD EPYC), summing to 51 s.", "r²SCAN+U relaxation, 2 runs (20 atoms, spin-polarised): 14 s (24 k-points, 8 steps) and 17 s (45 k-points, 6 steps) on 16 vCPUs (AMD EPYC).", "r²SCAN+U single point with band energies, 3 runs (20 atoms, 160 k-points, spin-polarised): from 22 s (bands at 45 k-points) to 33 s (bands at 113 k-points) on 16 vCPUs (AMD EPYC), summing to 86 s.", "Together these used 93 vCPU-minutes."]}}